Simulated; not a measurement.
{"property": "binding energies and charge levels of a defect pair", "host": "crystalline InGaZnO₄, with Ga and Zn ordered in rows", "formula": "InGaZnO4", "space_group": "P2/m", "defect": "Si on a site of Ga next to a vacancy of O", "symbol": "Si_Ga–v_O", "method": "The defects' values and the gaps are calculated by DFT, and not measured. The main ones are the hybrid HSE06's, with PBE0's and r²SCAN's beside them where those were obtained. The program is the DFT code, a plane-wave PAW code, at 420 eV, with one mean-value k-point in each supercell. In every functional the cell is held at r²SCAN's lattice, and the host's sites and the distances between them are r²SCAN's. At each charge r²SCAN relaxed many starts in the small cell (sites, bonds made or broken, spins and random moves), and the best of those in the main cell. HSE06 then relaxed the best few at the charges that might be stable, with further starts where a carrier might settle on one atom. PBE0, whose gap is wider, relaxed HSE06's lowest states again. Charged cells have Kumagai and Oba's correction (Phys. Rev. B 89, 195205), by our own code, with the static permittivity. Band edges are the perfect crystal's in the same functional, a hybrid's from a coarse mesh plus r²SCAN's change to a fine one, and they aren't shifted to the measured gap. As a check of the size, r²SCAN's lowest structures were relaxed again in the large cell. There is no spin–orbit coupling, dispersion term or vibrational energy. Each run's spin is collinear and fixed. Open shells with no net spin were tried only on dangling bonds in a covalent crystal, or where some moments had turned over by themselves. Holes on separate anions were mostly tried only with parallel spins, so their net spin is undecided.", "known_error": "Against 60 measured levels of pairs, most of them in Si and none a deep one in an oxide, this method's HSE06 missed by 0.09 eV on average and by at most 0.42, so close levels or spins may be in the wrong order, and 14 of the 60 came out metastable or at or beyond a band's edge. Against 18 measured binding energies HSE06 missed by 0.21 eV on average and by at most 0.74, nearly always binding too strongly. Other functionals' values weren't checked against measurements. Levels in wide-gap oxides and nitrides are probably less sure, since they move with the share of exact exchange. The large cell moved about 95% of r²SCAN's levels and bindings by 0.09 eV or less, though it tends to move a layered host's further. Searching 61 defects again, with three times the random moves, found a lower state in HSE06 for 5 of them, by 0.2 to 0.5 eV, and at 7 of 183 stable charges.", "definitions": "The two parts are nearest neighbours of their kinds of site, and an interstitial lies beside its partner or on an atom beside it. A binding energy is the separate parts' energy less the pair's, so it's positive where they attract. At a fixed charge the parts share it in the cheapest way that their counted states allow, which may leave a hole (h⁺) or an electron (e⁻) to the crystal. At a given Fermi level each has its own stable charge, and electrons come and go at that level. A neutral defect is the lowest of its neutral state and its charged ones with their carriers given to the crystal, at the band's edge or self-trapped. Each charge has the lowest sites, shape and spin that were found for it, so a level may join states on unlike sites. Levels are thermodynamic. Stable charges, structures and unlabelled values are HSE06's. A level at or just beyond an edge is of a localised state, and may lie inside the real gap, above all where HSE06's is too narrow. Another functional's values are for the same charges, from its own valence band, and may lie outside its own gap. They're left out where no such state was obtained in it, or its lowest isn't counted. A state isn't counted if a carrier has over 30% of its weight spread on the far half of the atoms, so shallow, hydrogen-like levels are missing, and such a donor or acceptor shows as charged across the gap. Nor is one in which the host breaks down at an extreme charge, by joining its anions with more holes than the parts bring or by further atoms leaving their sites, though most that have a milder charge's shape do count, as do most pairs with v_O at +2. Such states weren't searched in full. A state's energy is its cell's less the perfect cell's, with its electrons exchanged at the valence band's top and no reservoir for its atoms. Its nearest atoms are in Å from its middle. An atom's moment is the spin in its share of the cell, which can be a neighbour's dangling bond's. A small v is a vacancy.", "notes_with_values_in_HSE06_unless_they_name_another_method": [], "band_gap_eV": {"HSE06": 2.98, "PBE0": 3.68, "r2SCAN": 1.78}, "binding_energies": {"at_fixed_charge": [{"reaction": "Si_Ga(+1) + v_O(+2) → Si_Ga–v_O(+3)", "binding_eV": {"HSE06": -0.23, "PBE0": -0.23, "r2SCAN": -0.24, "r2SCAN_in_the_large_cell": -0.26}}, {"reaction": "Si_Ga(+1) + v_O(0) → Si_Ga–v_O(+1)", "binding_eV": {"HSE06": 0.32, "PBE0": 0.32, "r2SCAN": 0.34, "r2SCAN_in_the_large_cell": 0.34}}], "by_fermi_level_in_HSE06": [{"fermi_level": "the valence band's top", "reaction": "Si_Ga(+1) + v_O(+2) → Si_Ga–v_O(+3)", "binding_eV": {"HSE06": -0.23}}, {"fermi_level": "mid-gap", "reaction": "Si_Ga(+1) + v_O(+2) → Si_Ga–v_O(+3)", "binding_eV": {"HSE06": -0.23}}, {"fermi_level": "the conduction band's bottom", "reaction": "Si_Ga(+1) + v_O(0) → Si_Ga–v_O(+1)", "binding_eV": {"HSE06": 0.32}}], "between_neutral_defects_in_HSE06": {"binding_eV": {"HSE06": 0.32}, "with_their_carriers_in_the_crystal": ["Si_Ga–v_O(+1)", "Si_Ga(+1)"]}}, "stable_charges_in_HSE06": [3, 1], "charge_transition_levels": [{"transition": "(+3/+1)", "above_valence_band_eV": {"HSE06": 2.25, "PBE0": 2.64, "r2SCAN": 1.2, "r2SCAN_in_the_large_cell": 1.16}, "below_conduction_band_in_HSE06_eV": 0.73}], "levels_of_metastable_charges_between": [{"transition": "(+3/+2)", "above_valence_band_eV": {"HSE06": 2.68, "r2SCAN": 1.63}, "below_conduction_band_in_HSE06_eV": 0.3}, {"transition": "(+2/+1)", "above_valence_band_eV": {"HSE06": 1.82, "r2SCAN": 0.78}, "below_conduction_band_in_HSE06_eV": 1.16}], "parts_alone": {"Si_Ga": {"stable_charges_in_HSE06": [1], "charge_transition_levels": []}, "v_O": {"stable_charges_in_HSE06": [2, 0], "charge_transition_levels": [{"transition": "(+2/0)", "above_valence_band_eV": {"HSE06": 2.53, "PBE0": 2.91, "r2SCAN": 1.49, "r2SCAN_in_the_large_cell": 1.46}, "below_conduction_band_in_HSE06_eV": 0.46}], "levels_of_metastable_charges_between": [{"transition": "(+2/+1)", "above_valence_band_eV": {"HSE06": 2.71, "PBE0": 3.1, "r2SCAN": 1.68, "r2SCAN_in_the_large_cell": 1.62}, "below_conduction_band_in_HSE06_eV": 0.27}, {"transition": "(+1/0)", "above_valence_band_eV": {"HSE06": 2.34, "PBE0": 2.72, "r2SCAN": 1.31, "r2SCAN_in_the_large_cell": 1.3}, "below_conduction_band_in_HSE06_eV": 0.64}]}}, "states": [{"method": "HSE06", "charge": 3, "stable_for_fermi_levels_eV": [0.0, 2.25], "net_spin_μB": 0, "structure": "One Si lies 0.42 Å from a 5-fold site of Ga, with 4 O at 1.61 to 1.69 Å. A 4-fold site of O is empty, 2.36 Å from the Si.", "energy_eV": {"HSE06": 3706.37}, "of_which_Kumagai_Oba_correction_eV": 0.944, "nearest_atoms": ["Si 0.02 0.01 -1.18", "O 1.34 0.78 -0.66", "O -1.37 0.81 -0.80", "O 0.01 -1.58 -0.79", "O 0.08 0.04 -2.87", "In -1.81 1.01 2.49", "In -0.03 -2.09 2.52", "In 1.81 1.05 2.49", "O -0.02 1.80 3.23", "O 1.55 -0.92 3.23", "O -1.64 -0.94 3.37", "Ga 1.67 0.97 -3.48"]}, {"method": "HSE06", "charge": 2, "stable_for_fermi_levels_eV": null, "net_spin_μB": 1, "structure": "One Si lies 0.42 Å from a 5-fold site of Ga, with 4 O at 1.61 to 1.70 Å. A 4-fold site of O is empty, 2.36 Å from the Si. Its largest moments, in μB, are 0.16 on In and 0.15 on In.", "energy_eV": {"HSE06": 3709.055}, "of_which_Kumagai_Oba_correction_eV": 0.413}, {"method": "HSE06", "charge": 1, "stable_for_fermi_levels_eV": [2.25, 2.98], "net_spin_μB": 0, "structure": "One Si lies 0.37 Å from a 5-fold site of Ga, with 4 O at 1.63 to 1.66 Å. A 4-fold site of O is empty, 2.53 Å from the Si.", "energy_eV": {"HSE06": 3710.875}, "of_which_Kumagai_Oba_correction_eV": 0.073, "nearest_atoms": ["Si -0.01 0.00 1.26", "O 1.34 0.77 0.79", "O -0.05 -0.03 2.90", "Ga 1.38 0.79 -1.73", "O 0.02 -1.58 0.76", "O -1.36 0.81 0.75", "Zn -0.04 -1.65 -1.72", "Zn -1.46 0.79 -1.71", "O 1.61 0.93 -3.63"]}], "search": {"charges_tried": [-1, 0, 1, 2, 3], "r2SCAN_relaxations_in_the_small_cell": 260, "r2SCAN_relaxations_in_the_main_cell": 16, "HSE06_relaxations": 3}, "host_crystal": {"lattice": "relaxed in r²SCAN", "primitive_cell_Å": ["6.6339 0.0247 0.0277", "-1.6478 2.8541 0.0000", "1.6985 0.9806 8.6079"], "atoms_Å": ["Ga 1.6543 2.8578 0.0470", "In 1.6927 2.8800 5.5759", "Ga 0.0327 1.9216 2.4968", "O 1.6350 2.8467 2.2002", "O 0.0520 1.9327 0.3436", "O 6.6606 1.9428 4.4664", "O 5.0066 0.9878 6.7130", "Zn 1.6929 0.9774 8.5639", "In 5.0097 2.8923 5.5897", "Zn 3.3403 1.9285 2.5878", "O 5.0529 2.9173 2.3209", "O 3.2680 1.8868 0.2505", "O 3.3670 1.9440 4.5695", "O 1.6662 0.9620 6.5822"], "static_permittivity_in_r2SCAN_xx_yy_zz": [9.2, 9.1, 17.2], "supercells": {"small": {"atoms": 84, "nearest_image_Å": 9.9}, "main": {"atoms": 168, "nearest_image_Å": 13.2, "matrix": [[-2, -3, 1], [0, 3, -1], [-1, -3, -1]], "k_point": [0.147, 0.187, -0.292]}, "large": {"atoms": 336, "nearest_image_Å": 17.3}}}, "run_times": ["search of many r²SCAN relaxations, four at a time, in the small cell, 10 runs (83 to 84 atoms): 662 to 1,475 s each on 16 vCPUs (AMD EPYC).", "r²SCAN relaxation, in the main cell, 20 runs: 61 to 286 s each on 8 vCPUs (AMD EPYC).", "HSE06 band edges, in the primitive cell (14 atoms): 20 s on 32 vCPUs (AMD EPYC).", "r²SCAN band edges, in the primitive cell, 2 runs (14 atoms): 8 to 75 s each on 32 vCPUs (AMD EPYC).", "HSE06 relaxation, in the main cell, 4 runs: 7 to 12 s each on one H100.", "r²SCAN relaxation, in the large cell: 64 s on 32 vCPUs (AMD EPYC).", "r²SCAN relaxation, in the large cell, 2 runs: 7 to 8 s each on one H100.", "PBE0 relaxation, in the main cell, 3 runs: 7 s each on one H100.", "PBE0 band edges, in the primitive cell (14 atoms): 19 s on 32 vCPUs (AMD EPYC)."]}